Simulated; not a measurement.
{"formula": "C4H5ErN2O7S", "space_group": "P2_1/c", "property": "Bader charges", "method": {"name": "r²SCAN+rVV10, with Bader's analysis of the density", "program": "our DFT code", "known_error": "In our tests on ten compounds of lanthanides with 4f in the core, our DFT code's charge on the lanthanide was 0.03 to 0.08 e higher than VASP's, and no other element's differed by more."}, "notes": ["Sites are numbered by element in the order of the structure's list, and are given only where an element's atoms differ by 0.05 e or more.", "A Bader charge is not an oxidation state: in a salt it's usually smaller, and in an alloy it also counts how the atoms share the space.", "Our own script averages the atoms' charges, and gives any maximum of the density on a bond between two like atoms of a non-metal or metalloid to those atoms.", "The remaining notes are on the crystal's structure and ground state.", "Er is calculated as trivalent, with its 4f electrons held in the core, so their moment and levels are left out. Its PAW file is pslibrary's, regenerated with an added f projector that was set by agreement with VASP.", "The gap in r²SCAN+rVV10 is usually too narrow, but the 4f levels that are left out, above all Pr's and Tb's, can really lie inside a wide gap, and make the real one narrower still."], "structure": {"cell": {"a": 11.023, "b": 6.361, "c": 11.926, "beta": 107.62}, "sites": [["Er", "4e", 0.1593, 0.1363, 0.1053], ["C", "4e", 0.2728, 0.2241, 0.8905], ["C", "4e", 0.3878, 0.2344, 0.9917], ["C", "4e", 0.4869, 0.2292, 0.1774], ["C", "4e", 0.4855, 0.7382, 0.9969], ["O", "4e", 0.043, 0.0234, 0.2235], ["O", "4e", 0.0494, 0.679, 0.5096], ["O", "4e", 0.1329, 0.012, 0.6004], ["O", "4e", 0.174, 0.1564, 0.9133], ["O", "4e", 0.1997, 0.6238, 0.9387], ["O", "4e", 0.2613, 0.6946, 0.6279], ["O", "4e", 0.2773, 0.2185, 0.2912], ["N", "4e", 0.3725, 0.214, 0.1014], ["N", "4e", 0.425, 0.7434, 0.8792], ["H", "4e", 0.0355, 0.0576, 0.8114], ["H", "4e", 0.0831, 0.5258, 0.8037], ["H", "4e", 0.3302, 0.7236, 0.8414], ["H", "4e", 0.4324, 0.7197, 0.0584], ["H", "4e", 0.4904, 0.7228, 0.2286], ["S", "4e", 0.1624, 0.6768, 0.0423]], "relaxed_in": "r²SCAN+rVV10", "starting_structure": "a measured one from the Crystallography Open Database"}, "values": {"mean_charges_e": {"Er": 2.32, "C": 0.93, "O": -1.37, "N": -1.33, "H": 0.42, "S": 4.09}, "charges_of_unlike_sites_e": {"C1": 1.75, "C2": 0.45, "C3": 1.11, "C4": 0.43, "O1": -1.28, "O2": -1.44, "O3": -1.43, "O4": -1.28, "O5": -1.42, "O6": -1.43, "O7": -1.3, "H1": 0.65, "H2": 0.64, "H3": 0.52, "H4": 0.14, "H5": 0.14}, "mean_basin_volumes_Å3": {"Er": 12.2, "C": 7.7, "O": 15.4, "N": 13.5, "H": 3.4, "S": 3.5}}, "ground_state": {"method": "r²SCAN+rVV10", "program": "our DFT code", "energy_above_hull_meV_per_atom": 89, "magnetic_order_without_4f_moments": "none"}, "run_times": {"this_property": ["Our DFT code, r²SCAN+rVV10 single point with Bader charges (80 atoms, 54 k-points): 65 s on 16 vCPUs (AMD EPYC)."]}}